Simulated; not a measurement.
{"formula": "MgIn2O4", "space_group": "Imma", "property": "Seebeck coefficient against doping and temperature", "of": {"carriers": "holes"}, "method": {"name": "Boltzmann equation at a constant relaxation time, on r²SCAN's bands with spin–orbit coupling", "program": "The DFT code and BoltzTraP2 26.3.1", "known_error": "In our only tests with gaps over 1 eV in r²SCAN, on three oxides and TiCoSb, whose gaps reach 2.2 eV, it fell short of all 14 measured coefficients, typically by a third."}, "notes": ["BoltzTraP2 interpolated the bands from 185 k-points that symmetry leaves distinct, and misses further points near the edges by about 2 meV.", "Each mass is that of one parabolic band with as many holes and the same conductivity or Seebeck coefficient.", "The values without an axis are for grains of all orientations side by side.", "While one sign of carrier conducts, the coefficient depends on how the relaxation time changes with energy, and not on its length. The second set of values has scattering in proportion to the density of states, which in doped crystals missed measurements by more, nearly always falling short, and sometimes had the wrong sign.", "Doping only moves the Fermi level in the static crystal's bands, which is crude at 10²¹ per cm³. Phonon drag and polarons are left out, and whether the crystal can be so doped or so heated isn't calculated.", "The remaining notes are on the crystal's structure and ground state.", "The gap of an oxide of Zn, Cd, In or tetravalent Sn in r²SCAN is often half the real one."], "caution": "Some of these results are doubtful; see the notes after them.", "values": {"net_doping_per_cm3": [1e+18, 1e+19, 1e+20, 1e+21], "seebeck_coefficient_microvolt_per_K": {"300 K": [732, 535, 348, 200], "600 K": [854, 656, 458, 264], "900 K": [890, 692, 494, 296]}, "seebeck_coefficient_with_scattering_by_density_of_states_microvolt_per_K": {"300 K": [568, 371, 185, 60], "600 K": [742, 544, 349, 178], "900 K": [825, 627, 430, 243]}, "seebeck_coefficient_by_axis_microvolt_per_K": {"a": {"300 K": [751, 554, 368, 224], "600 K": [875, 677, 479, 285], "900 K": [912, 714, 516, 318]}, "b": {"300 K": [736, 540, 354, 207], "600 K": [860, 662, 464, 270], "900 K": [895, 697, 499, 301]}, "c": {"300 K": [721, 524, 336, 184], "600 K": [837, 639, 441, 248], "900 K": [871, 672, 474, 276]}}, "conductivity_over_relaxation_time_1e18_per_ohm_m_s": {"300 K": [0.0087, 0.087, 0.84, 7.3], "600 K": [0.0062, 0.062, 0.62, 5.9], "900 K": [0.0052, 0.052, 0.52, 5.1]}, "conductivity_over_relaxation_time_by_axis_1e18_per_ohm_m_s": {"a": {"300 K": [0.0061, 0.061, 0.6, 5.5], "600 K": [0.0052, 0.052, 0.52, 5.1], "900 K": [0.0049, 0.049, 0.49, 4.8]}, "b": {"300 K": [0.0065, 0.065, 0.63, 5.6], "600 K": [0.0049, 0.049, 0.49, 4.7], "900 K": [0.0042, 0.042, 0.42, 4.1]}, "c": {"300 K": [0.013, 0.13, 1.3, 11], "600 K": [0.0085, 0.085, 0.84, 7.9], "900 K": [0.0066, 0.066, 0.65, 6.3]}}, "fermi_level_below_the_valence_band_top_eV": {"300 K": [-0.13, -0.07, -0.01, 0.06], "600 K": [-0.36, -0.24, -0.12, 0.0], "900 K": [-0.61, -0.43, -0.25, -0.07]}, "conductivity_mass_in_electron_masses": {"300 K": [3.2, 3.2, 3.3, 3.9], "600 K": [4.5, 4.5, 4.6, 4.8], "900 K": [5.4, 5.4, 5.4, 5.5]}, "seebeck_mass_in_electron_masses": {"300 K": [6.3, 6.4, 6.9, 9.6], "600 K": [8.1, 8.1, 8.2, 8.2], "900 K": [7.2, 7.2, 7.2, 7.1]}, "highest_power_factor_over_relaxation_time_1e10_W_per_m_K2_s": {"300 K": 29, "600 K": 41, "900 K": 45}, "doping_at_that_power_factor_per_cm3": {"300 K": 1e+21, "600 K": 1e+21, "900 K": 1e+21}, "seebeck_coefficient_at_that_power_factor_microvolt_per_K": {"300 K": 200, "600 K": 264, "900 K": 296}, "gap_of_these_bands_eV": 2.02}, "structure": {"cell": {"a": 6.241, "b": 6.357, "c": 8.847}, "sites": [["Mg", "4c", 0.25, 0.25, 0.25], ["In", "4a", 0, 0, 0], ["In", "4e", 0, 0.25, 0.6308], ["O", "8h", 0, 0.0241, 0.2428], ["O", "8i", 0.2358, 0.25, 0.0119]], "relaxed_in": "r²SCAN", "starting_structure": "a calculated one from the Materials Project"}, "ground_state": {"method": "r²SCAN", "program": "dft", "energy_above_hull_meV_per_atom": 33, "magnetic_order": "none"}, "notes_on_the_results": {"notes": ["The bands have a gap of 2.02 eV, against a gap of 2.01 eV without spin–orbit coupling.", "Within 0.3 eV of their top, the valence bands have maxima at Γ (one valley), at Γ (one valley, 0.05 eV lower), at a point near k = (0.26, 0, 0.04) (2 valleys, 0.19 eV lower) and at Γ (one valley, 0.21 eV lower). Here k is in the reciprocal axes of the conventional cell. Valleys with a barrier of under 15 meV between them count as one.", "The highest power factor is sought among the dopings of 10¹⁷ to 10²¹ per cm³ that give the coefficient the carriers' own sign, and leave the Fermi level within 0.5 eV of the gap. At 300, 600 and 900 K it is still rising at one of those limits."]}, "run_times": {"this_property": ["r²SCAN+SOC single point with band energies, 3 runs (14 atoms, 4×4×4 k-mesh): from 28 s (bands at 46 k-points) to 55 s (bands at 132 k-points) on 4 vCPUs, summing to 1.9 min.", "BoltzTraP2, band interpolation and Boltzmann transport (14 atoms, 12 bands, 185 irreducible k-points): 6 s on 4 vCPUs (Intel Xeon).", "BoltzTraP2, band interpolation and search for valleys (14 atoms, 12 bands, 185 irreducible k-points): 3 s on 4 vCPUs (Intel Xeon).", "Together these used 8.1 vCPU-minutes."]}}